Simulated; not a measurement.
{"material": "Mo₃Si on F-terminated diamond(111)", "family": "contacts to diamond", "design": {"semiconductor": "diamond", "face": "(111)", "contact": "Mo3Si", "termination": "F"}, "name": "Mo₃Si on F-terminated diamond(111)", "semiconductor": "diamond", "semiconductor_face": "(111)", "contact": "Mo3Si", "contact_structure": "A15", "contact_space_group": "Pm-3n", "spin": "none, so any magnetic order is left out", "terminating_element": "F", "segregated_element": null, "method": "Periodic cells of alternating semiconductor and contact, each with two interfaces and its own orientation of the contact, which takes the strain. The learned potential PET-MAD chose each cell's endings and arrangement. Our DFT code then relaxed all but the semiconductor's middle in r²SCAN (PAW, 480 eV). A barrier joins r²SCAN's Fermi level to the bulk's HSE06 band edges through the electrostatic potential in that middle, with spin–orbit coupling in the valence edge. It and the interface energy are means of the cell's two interfaces. The interface energy is against the bulk semiconductor and the strained contact, whose strain energy is the learned potential's, at the chemical potentials given, which are in the middle of any range that is left free, and against the pure element for any added atoms. That with no reservoir has each cell at the potentials that favour it least, of those that the two crystals allow. A relaxation has settled once its forces are under 0.12 eV/Å and the next step promises under 0.03 eV, or once they are under 0.35 eV/Å and two steps have gained under 0.03 eV.", "check_against_measurements": {"summary": "This method failed its comparison with measurements on such contacts. Against published hole barriers of 38 contacts on bare or terminated diamond, it was 0.62 eV off (root mean square), and 0.31 eV too high on average. The difference between two contacts or terminations was 0.66 eV off, which ties with the 0.67 eV of predicting none. Compounds and interface energies are unchecked. That comparison came before terminated faces were made to keep their order, and a rerun of most of those cases was no better. The calculated gap is 5.30 eV, against a measured 5.47 (as quoted by Baumann and Nemanich, Journal of Applied Physics 83, 2072, 1998). So these values are this method's, and aren't known to be a real contact's.", "properties": {}}, "notes": ["the interface energy includes the added atoms' binding, against their own gas or crystal, so it can be negative", "every interface is clean and at 0 K; the search lets the outer 3 to 4 Å of each crystal mix, which for a reactive metal can take up most or all of the contact, as that may be only 11 Å thick", "the search is short and can miss the lowest arrangement, and the barriers have no image lowering or band bending", "the k-mesh is shifted to leave out the zone's centre, so states at a band's very edge aren't sampled; a negative barrier means that the Fermi level lies in the band, and its size is rough", "VASP supplied the band edges' small steps from the k-mesh to the true extrema, and the spin–orbit shift", "each face has one terminating atom for each of its outer atoms, and the search favoured arrangements that keep that layer on it under the contact"], "electron_barrier_eV": 0.93, "hole_barrier_eV": 4.36, "hse06_band_gap_eV": 5.3, "interface_energy_J_per_m2": -3.07, "interface_energy_with_no_reservoir_J_per_m2": -2.93, "values_are": "means over the cells", "cells_without_a_result": 0, "barrier_standard_error_eV": 0.16, "barrier_standard_error_is": "from the 0.23 eV by which such a contact's cells usually scatter", "chemical_potentials_against_the_elements_eV": {"C": 0.0, "Mo": -0.22, "Si": -0.66}, "cells": [{"contact_face": "(111)", "contact_strains_percent": [-3.6, -3.6], "area_angstrom2": 38.4, "formula": "C140F14Mo24Si9", "electron_barrier_eV": 0.92, "hole_barrier_eV": 4.38, "interface_energy_J_per_m2": -3.07, "k_mesh": [6, 6, 1], "largest_force_eV_per_angstrom": 0.246, "relaxation_settled": true, "thickest_mixed_layer_angstrom": 0.0, "contact_atoms": 33, "contact_atoms_over_3.6_angstrom_from_the_semiconductors": 33, "structure_from_the_learned_potential": {"lattice_angstrom": [[-1.259, 6.541, 0.0], [-5.035, -4.361, 0.0], [1.208, 4.99, 37.546]], "species": ["Si", "Mo", "Mo", "Mo", "Si", "Mo", "Mo", "Mo", "Si", "F", "F", "F", "F", "F", "F", "F", "C", "C", "C", "C", "C", "C", "C", "C", "C", "C", "C", "C", "C", "C", "C", "C", "C", "C", "C", "C", "C", "C", "C", "C", "C", "C", "C", "C", "C", "C", "C", "C", "C", "C", "C", "C", "C", "C", "C", "C", "C", "C", "C", "C", "C", "C", "C", "C", "C", "C", "C", "C", "C", "C", "C", "C", "C", "C", "C", "C", "C", "C", "C", "C", "C", "C", "C", "C", "C", "C", "C", "C", "C", "C", "C", "C", "C", "C", "C", "C", "C", "C", "C", "C", "C", "C", "C", "C", "C", "C", "C", "C", "C", "C", "C", "C", "C", "C", "C", "C", "C", "C", "C", "C", "C", "C", "C", "C", "C", "C", "C", "C", "C", "C", "C", "C", "C", "C", "C", "C", "C", "C", "C", "C", "C", "C", "C", "C", "C", "C", "C", "C", "C", "C", "C", "C", "C", "C", "C", "C", "F", "F", "F", "F", "F", "F", "F", "Si", "Mo", "Mo", "Mo", "Si", "Mo", "Mo", "Mo", "Si", "Mo", "Mo", "Mo", "Si", "Mo", "Mo", "Mo", "Si", "Mo", "Mo", "Mo", "Si", "Mo", "Mo", "Mo"], "cartesian_positions_angstrom": [[-3.768, -0.689, -16.907], [-2.908, 4.582, -16.167], [-0.892, 2.468, -16.172], [-3.727, 1.778, -16.168], [0.008, 0.034, -15.542], [-5.268, -0.016, -14.734], [-2.429, 0.277, -14.734], [-3.606, -2.333, -14.736], [-2.506, 2.948, -14.27], [-3.766, -2.188, -11.909], [-2.517, 0.006, -11.91], [-5.038, 0.001, -11.913], [0.006, -0.003, -11.896], [-2.513, 4.375, -11.883], [-1.243, 2.169, -11.881], [-3.783, 2.172, -11.884], [0.0, -0.002, -10.515], [-2.518, 0.002, -10.516], [-3.776, -2.182, -10.517], [-2.516, 4.36, -10.505], [-5.037, -0.001, -10.518], [-1.256, 2.174, -10.502], [-3.779, 2.177, -10.506], [-2.517, -1.454, -10.025], [-5.036, -1.454, -10.021], [-1.257, 0.722, -10.019], [-3.776, 0.722, -10.024], [-1.257, 5.085, -10.02], [-5.038, 2.905, -10.021], [-2.517, 2.906, -10.015], [-1.262, 0.729, -8.471], [-5.043, 2.907, -8.472], [-3.779, 0.726, -8.472], [-1.258, 5.088, -8.472], [-2.518, -1.453, -8.471], [-5.03, -1.45, -8.471], [-2.518, 2.907, -8.469], [-2.522, 1.454, -7.955], [-3.776, -0.725, -7.953], [-3.781, 3.632, -7.952], [-1.259, -0.724, -7.958], [-5.039, -2.903, -7.956], [-5.037, 1.451, -7.959], [-1.257, 3.634, -7.956], [-2.519, 1.453, -6.415], [-1.259, -0.726, -6.415], [-3.782, 3.629, -6.411], [-1.259, 3.629, -6.414], [-5.032, 1.454, -6.418], [-5.038, -2.906, -6.414], [-3.777, -0.73, -6.415], [-2.521, 4.359, -5.904], [-2.519, -0.0, -5.904], [-3.78, -2.181, -5.905], [-5.036, -0.003, -5.904], [-5.032, -4.361, -5.905], [-3.777, 2.178, -5.899], [-1.26, 2.177, -5.901], [-2.514, 4.356, -4.366], [-3.777, -2.184, -4.367], [-2.519, -0.002, -4.369], [-1.256, 2.177, -4.365], [-5.035, -0.0, -4.368], [-3.775, 2.177, -4.365], [-6.296, 2.174, -4.367], [-5.035, -1.454, -3.853], [-1.257, 5.083, -3.849], [-3.776, 0.724, -3.85], [-5.033, 2.902, -3.857], [-1.259, 0.722, -3.854], [-2.515, 2.902, -3.852], [-2.514, -1.456, -3.854], [-5.036, -1.454, -2.313], [-1.259, 5.088, -2.313], [-3.777, 0.727, -2.313], [-5.036, 2.907, -2.313], [-1.259, 0.727, -2.313], [-2.518, 2.907, -2.313], [-2.518, -1.454, -2.313], [-3.777, -0.727, -1.799], [-5.036, 1.454, -1.799], [-2.518, 1.454, -1.799], [-3.777, 3.634, -1.799], [-5.036, -2.907, -1.799], [-1.259, 3.634, -1.799], [-1.259, -0.727, -1.799], [-3.777, -0.727, -0.257], [-5.036, 1.454, -0.257], [-2.518, 1.454, -0.257], [-3.777, 3.634, -0.257], [-5.036, -2.907, -0.257], [-1.259, 3.634, -0.257], [-1.259, -0.727, -0.257], [-2.518, 0.0, 0.257], [-3.777, 2.18, 0.257], [-1.259, 2.18, 0.257], [-2.518, 4.361, 0.257], [-3.777, -2.18, 0.257], [-5.036, 0.0, 0.257], [-1.259, 6.541, 0.257], [-2.518, 0.0, 1.799], [-3.777, 2.18, 1.799], [-1.259, 2.18, 1.799], [-2.518, 4.361, 1.799], [-3.777, -2.18, 1.799], [-5.036, 0.0, 1.799], [-1.259, 6.541, 1.799], [-1.259, 0.727, 2.313], [-2.518, 2.907, 2.313], [-5.036, -1.454, 2.313], [-1.259, 5.088, 2.313], [-2.518, -1.454, 2.313], [-3.777, 0.727, 2.313], [-5.036, 2.907, 2.313], [-1.257, 0.728, 3.85], [-2.511, 2.899, 3.856], [-5.027, -1.453, 3.85], [-1.257, 5.086, 3.853], [-2.513, -1.454, 3.854], [-3.771, 0.725, 3.857], [-5.033, 2.906, 3.843], [-2.513, 1.451, 4.365], [-3.772, -0.73, 4.364], [-5.033, -2.907, 4.359], [-5.033, 1.453, 4.363], [-1.254, -0.724, 4.362], [-3.772, 3.631, 4.363], [-1.254, 3.63, 4.366], [-1.254, -0.728, 5.9], [-5.031, -2.909, 5.898], [-2.51, 1.45, 5.901], [-3.772, -0.73, 5.902], [-3.771, 3.631, 5.904], [-1.251, 3.631, 5.902], [-5.032, 1.453, 5.901], [-2.511, 4.358, 6.406], [-2.511, -0.004, 6.415], [-3.774, 2.177, 6.413], [-1.249, 2.18, 6.412], [-3.772, -2.184, 6.414], [-6.295, 2.183, 6.412], [-5.03, -0.005, 6.411], [-2.509, 4.355, 7.953], [-2.506, -0.004, 7.96], [-1.248, 2.171, 7.962], [-3.766, -2.187, 7.961], [-3.764, 2.173, 7.957], [-5.024, -0.008, 7.962], [-1.249, 6.533, 7.96], [-2.507, 2.901, 8.44], [-1.247, 5.082, 8.443], [-2.512, -1.458, 8.442], [-1.249, 0.718, 8.457], [-5.023, 2.9, 8.447], [-3.764, 0.72, 8.454], [-5.026, -1.461, 8.451], [-2.497, 2.894, 9.819], [-1.242, 5.089, 9.822], [-2.52, -1.452, 9.829], [-3.767, 0.728, 9.833], [-1.241, 0.72, 9.857], [-5.032, -1.466, 9.851], [-5.035, 2.902, 9.852], [-2.554, 4.303, 12.201], [-4.823, 2.894, 12.651], [-5.233, -1.326, 12.657], [-1.389, 0.43, 12.657], [-3.817, 0.67, 13.468], [-1.335, 5.471, 14.09], [-2.155, 2.662, 14.095], [-2.918, -1.769, 14.093], [-5.073, -2.966, 14.827], [-2.238, 0.112, 15.557], [-5.082, -0.42, 15.56], [-4.124, 2.309, 15.561], [-2.555, 4.303, 16.27], [-1.62, 1.936, 16.996], [-3.814, -1.869, 16.996], [-6.016, 1.932, 16.998], [-3.816, 0.668, 17.734], [-0.977, 3.756, 18.472], [-3.817, 3.203, 18.471], [-1.62, -0.602, 18.474], [-5.076, -2.966, 19.196], [-5.393, 1.219, 19.909], [-2.551, 1.754, 19.91], [-3.512, -0.975, 19.911]]}, "structure_relaxed_in_r2scan": {"lattice_angstrom": [[-1.259, 6.541, 0.0], [-5.035, -4.361, 0.0], [1.13, 5.017, 39.28]], "species": ["Si", "Mo", "Mo", "Mo", "Si", "Mo", "Mo", "Mo", "Si", "F", "F", "F", "F", "F", "F", "F", "C", "C", "C", "C", "C", "C", "C", "C", "C", "C", "C", "C", "C", "C", "C", "C", "C", "C", "C", "C", "C", "C", "C", "C", "C", "C", "C", "C", "C", "C", "C", "C", "C", "C", "C", "C", "C", "C", "C", "C", "C", "C", "C", "C", "C", "C", "C", "C", "C", "C", "C", "C", "C", "C", "C", "C", "C", "C", "C", "C", "C", "C", "C", "C", "C", "C", "C", "C", "C", "C", "C", "C", "C", "C", "C", "C", "C", "C", "C", "C", "C", "C", "C", "C", "C", "C", "C", "C", "C", "C", "C", "C", "C", "C", "C", "C", "C", "C", "C", "C", "C", "C", "C", "C", "C", "C", "C", "C", "C", "C", "C", "C", "C", "C", "C", "C", "C", "C", "C", "C", "C", "C", "C", "C", "C", "C", "C", "C", "C", "C", "C", "C", "C", "C", "C", "C", "C", "C", "C", "C", "F", "F", "F", "F", "F", "F", "F", "Si", "Mo", "Mo", "Mo", "Si", "Mo", "Mo", "Mo", "Si", "Mo", "Mo", "Mo", "Si", "Mo", "Mo", "Mo", "Si", "Mo", "Mo", "Mo", "Si", "Mo", "Mo", "Mo"], "cartesian_positions_angstrom": [[-3.71, -0.688, -17.905], [-2.871, 4.553, -17.135], [-0.838, 2.477, -17.166], [-3.631, 1.762, -17.136], [0.081, 0.01, -16.545], [-5.226, -0.047, -15.736], [-2.331, 0.29, -15.753], [-3.578, -2.325, -15.76], [-2.432, 2.959, -15.162], [-3.781, -2.186, -11.891], [-2.522, -0.009, -11.886], [-5.027, -0.003, -11.88], [0.002, 0.008, -11.896], [-2.52, 4.37, -11.887], [-1.258, 2.182, -11.887], [-3.768, 2.18, -11.887], [0.001, 0.002, -10.53], [-2.516, -0.001, -10.526], [-3.776, -2.182, -10.532], [-2.517, 4.361, -10.527], [-5.036, -0.001, -10.522], [-1.259, 2.181, -10.528], [-3.774, 2.18, -10.527], [-2.518, -1.456, -10.027], [-5.033, -1.458, -10.028], [-1.259, 0.727, -10.024], [-3.775, 0.724, -10.027], [-1.258, 5.087, -10.023], [-5.032, 2.908, -10.026], [-2.515, 2.907, -10.025], [-1.262, 0.723, -8.476], [-5.036, 2.908, -8.474], [-3.778, 0.724, -8.478], [-1.258, 5.087, -8.474], [-2.52, -1.455, -8.478], [-5.041, -1.456, -8.481], [-2.518, 2.905, -8.477], [-2.519, 1.45, -7.965], [-3.781, -0.731, -7.964], [-3.775, 3.633, -7.962], [-1.259, -0.731, -7.964], [-5.039, -2.91, -7.966], [-5.035, 1.453, -7.962], [-1.26, 3.634, -7.962], [-2.524, 1.452, -6.424], [-1.264, -0.73, -6.423], [-3.779, 3.632, -6.421], [-1.261, 3.631, -6.421], [-5.04, 1.451, -6.422], [-5.038, -2.91, -6.425], [-3.78, -0.73, -6.422], [-2.519, 4.358, -5.91], [-2.521, -0.001, -5.911], [-3.78, -2.184, -5.912], [-5.036, -0.002, -5.909], [-5.04, -4.364, -5.909], [-3.781, 2.178, -5.91], [-1.262, 2.176, -5.913], [-2.52, 4.359, -4.368], [-3.78, -2.182, -4.371], [-2.522, -0.002, -4.369], [-1.262, 2.175, -4.37], [-5.038, -0.002, -4.367], [-3.78, 2.181, -4.368], [-6.298, 2.178, -4.365], [-5.039, -1.457, -3.854], [-1.26, 5.085, -3.853], [-3.778, 0.727, -3.854], [-5.038, 2.907, -3.853], [-1.263, 0.722, -3.852], [-2.518, 2.905, -3.854], [-2.521, -1.456, -3.854], [-5.036, -1.454, -2.313], [-1.259, 5.088, -2.313], [-3.777, 0.727, -2.313], [-5.036, 2.907, -2.313], [-1.259, 0.727, -2.313], [-2.518, 2.907, -2.313], [-2.518, -1.454, -2.313], [-3.777, -0.727, -1.799], [-5.036, 1.454, -1.799], [-2.518, 1.454, -1.799], [-3.777, 3.634, -1.799], [-5.036, -2.907, -1.799], [-1.259, 3.634, -1.799], [-1.259, -0.727, -1.799], [-3.777, -0.727, -0.257], [-5.036, 1.454, -0.257], [-2.518, 1.454, -0.257], [-3.777, 3.634, -0.257], [-5.036, -2.907, -0.257], [-1.259, 3.634, -0.257], [-1.259, -0.727, -0.257], [-2.518, 0.0, 0.257], [-3.777, 2.18, 0.257], [-1.259, 2.18, 0.257], [-2.518, 4.361, 0.257], [-3.777, -2.18, 0.257], [-5.036, 0.0, 0.257], [-1.259, 6.541, 0.257], [-2.518, 0.0, 1.799], [-3.777, 2.18, 1.799], [-1.259, 2.18, 1.799], [-2.518, 4.361, 1.799], [-3.777, -2.18, 1.799], [-5.036, 0.0, 1.799], [-1.259, 6.541, 1.799], [-1.259, 0.727, 2.313], [-2.518, 2.907, 2.313], [-5.036, -1.454, 2.313], [-1.259, 5.088, 2.313], [-2.518, -1.454, 2.313], [-3.777, 0.727, 2.313], [-5.036, 2.907, 2.313], [-1.257, 0.726, 3.85], [-2.516, 2.907, 3.85], [-5.035, -1.452, 3.85], [-1.259, 5.09, 3.85], [-2.518, -1.456, 3.85], [-3.775, 0.727, 3.852], [-5.037, 2.907, 3.85], [-2.515, 1.453, 4.363], [-3.776, -0.727, 4.364], [-5.035, -2.905, 4.362], [-5.034, 1.454, 4.363], [-1.26, -0.727, 4.364], [-3.776, 3.631, 4.363], [-1.257, 3.635, 4.363], [-1.26, -0.728, 5.905], [-5.035, -2.907, 5.904], [-2.514, 1.454, 5.905], [-3.776, -0.728, 5.906], [-3.776, 3.633, 5.904], [-1.259, 3.634, 5.904], [-5.034, 1.454, 5.904], [-2.517, 4.36, 6.418], [-2.518, 0.0, 6.419], [-3.774, 2.179, 6.416], [-1.256, 2.181, 6.418], [-3.776, -2.182, 6.417], [-6.294, 2.181, 6.414], [-5.034, 0.0, 6.415], [-2.517, 4.361, 7.965], [-2.514, 0.0, 7.967], [-1.253, 2.18, 7.966], [-3.775, -2.178, 7.965], [-3.776, 2.18, 7.964], [-5.032, 0.003, 7.962], [-1.256, 6.541, 7.962], [-2.515, 2.906, 8.465], [-1.258, 5.088, 8.466], [-2.516, -1.453, 8.47], [-1.256, 0.726, 8.469], [-5.034, 2.909, 8.466], [-3.773, 0.727, 8.47], [-5.032, -1.449, 8.469], [-2.513, 2.913, 9.822], [-1.266, 5.088, 9.825], [-2.516, -1.449, 9.829], [-3.767, 0.722, 9.831], [-1.26, 0.723, 9.83], [-5.028, -1.454, 9.83], [-5.036, 2.913, 9.827], [-2.585, 4.262, 12.831], [-4.825, 2.904, 13.392], [-5.22, -1.354, 13.414], [-1.43, 0.385, 13.407], [-3.841, 0.668, 14.195], [-1.388, 5.459, 14.788], [-2.149, 2.665, 14.785], [-2.923, -1.798, 14.815], [-5.087, -2.995, 15.552], [-2.26, 0.1, 16.289], [-5.094, -0.418, 16.291], [-4.116, 2.3, 16.299], [-2.562, 4.297, 16.988], [-1.636, 1.933, 17.718], [-3.828, -1.874, 17.716], [-6.022, 1.926, 17.726], [-3.834, 0.666, 18.462], [-0.996, 3.761, 19.208], [-3.838, 3.206, 19.207], [-1.645, -0.592, 19.199], [-5.105, -2.964, 19.937], [-5.406, 1.234, 20.637], [-2.572, 1.751, 20.634], [-3.552, -0.968, 20.627]]}}, {"contact_face": "(111)", "contact_strains_percent": [-3.6, -3.6], "area_angstrom2": 38.4, "formula": "C126F14Mo24Si9", "electron_barrier_eV": 0.95, "hole_barrier_eV": 4.35, "interface_energy_J_per_m2": -3.07, "k_mesh": [6, 6, 1], "largest_force_eV_per_angstrom": 0.116, "relaxation_settled": true, "thickest_mixed_layer_angstrom": 0.0, "contact_atoms": 33, "contact_atoms_over_3.6_angstrom_from_the_semiconductors": 33, "structure_from_the_learned_potential": {"lattice_angstrom": [[-1.259, 6.541, 0.0], [-5.035, -4.361, 0.0], [1.219, 2.112, 35.496]], "species": ["Si", "Mo", "Mo", "Mo", "Si", "Mo", "Mo", "Mo", "Si", "F", "F", "F", "F", "F", "F", "F", "C", "C", "C", "C", "C", "C", "C", "C", "C", "C", "C", "C", "C", "C", "C", "C", "C", "C", "C", "C", "C", "C", "C", "C", "C", "C", "C", "C", "C", "C", "C", "C", "C", "C", "C", "C", "C", "C", "C", "C", "C", "C", "C", "C", "C", "C", "C", "C", "C", "C", "C", "C", "C", "C", "C", "C", "C", "C", "C", "C", "C", "C", "C", "C", "C", "C", "C", "C", "C", "C", "C", "C", "C", "C", "C", "C", "C", "C", "C", "C", "C", "C", "C", "C", "C", "C", "C", "C", "C", "C", "C", "C", "C", "C", "C", "C", "C", "C", "C", "C", "C", "C", "C", "C", "C", "C", "C", "C", "C", "C", "C", "C", "C", "C", "C", "C", "C", "C", "C", "C", "C", "C", "C", "C", "C", "C", "F", "F", "F", "F", "F", "F", "F", "Si", "Mo", "Mo", "Mo", "Si", "Mo", "Mo", "Mo", "Si", "Mo", "Mo", "Mo", "Si", "Mo", "Mo", "Mo", "Si", "Mo", "Mo", "Mo", "Si", "Mo", "Mo", "Mo"], "cartesian_positions_angstrom": [[-2.519, 1.472, -14.852], [-4.639, 2.74, -14.118], [-0.362, 2.67, -14.116], [-2.561, -0.998, -14.114], [-1.262, 5.108, -13.489], [-2.683, 3.11, -12.683], [-1.016, 0.795, -12.678], [-3.864, 0.508, -12.681], [-3.779, -2.162, -12.215], [-1.255, 0.728, -9.857], [-3.776, 0.716, -9.857], [-2.525, 2.91, -9.86], [-2.505, -1.453, -9.834], [-1.265, 5.087, -9.843], [-5.03, 2.888, -9.83], [-5.048, -1.455, -9.83], [-3.777, 0.722, -8.465], [-1.262, 5.085, -8.462], [-1.257, 0.724, -8.463], [-2.514, -1.455, -8.455], [-2.519, 2.909, -8.465], [-5.036, 2.903, -8.45], [-5.038, -1.456, -8.451], [-2.518, 1.452, -7.979], [-3.776, -0.729, -7.964], [-3.776, 3.632, -7.962], [-5.035, 1.448, -7.967], [-1.258, -0.727, -7.965], [-5.036, -2.911, -7.965], [-1.26, 3.633, -7.966], [-2.516, 1.452, -6.421], [-3.775, -0.728, -6.415], [-3.778, 3.631, -6.416], [-1.256, 3.633, -6.42], [-5.036, -2.911, -6.419], [-1.256, -0.727, -6.419], [-5.032, 1.452, -6.417], [-3.778, -2.184, -5.906], [-6.292, 2.177, -5.905], [-2.515, -0.001, -5.904], [-2.517, 4.357, -5.906], [-5.033, -0.0, -5.903], [-3.773, 2.179, -5.906], [-1.257, 2.178, -5.907], [-2.517, 0.001, -4.363], [-1.256, 2.179, -4.365], [-2.516, 4.36, -4.366], [-3.773, -2.182, -4.366], [-5.034, -0.002, -4.363], [-6.294, 2.179, -4.365], [-3.771, 2.181, -4.365], [-5.031, -1.456, -3.852], [-1.258, 5.086, -3.852], [-3.776, 0.728, -3.854], [-5.033, 2.904, -3.854], [-1.258, 0.726, -3.852], [-2.513, 2.908, -3.853], [-2.514, -1.454, -3.854], [-5.036, -1.454, -2.313], [-1.259, 5.088, -2.313], [-3.777, 0.727, -2.313], [-5.036, 2.907, -2.313], [-1.259, 0.727, -2.313], [-2.518, 2.907, -2.313], [-2.518, -1.454, -2.313], [-3.777, -0.727, -1.799], [-5.036, 1.454, -1.799], [-2.518, 1.454, -1.799], [-3.777, 3.634, -1.799], [-5.036, -2.907, -1.799], [-1.259, 3.634, -1.799], [-1.259, -0.727, -1.799], [-3.777, -0.727, -0.257], [-5.036, 1.454, -0.257], [-2.518, 1.454, -0.257], [-3.777, 3.634, -0.257], [-5.036, -2.907, -0.257], [-1.259, 3.634, -0.257], [-1.259, -0.727, -0.257], [-2.518, 0.0, 0.257], [-3.777, 2.18, 0.257], [-1.259, 2.18, 0.257], [-2.518, 4.361, 0.257], [-3.777, -2.18, 0.257], [-5.036, 0.0, 0.257], [-1.259, 6.541, 0.257], [-2.518, 0.0, 1.799], [-3.777, 2.18, 1.799], [-1.259, 2.18, 1.799], [-2.518, 4.361, 1.799], [-3.777, -2.18, 1.799], [-5.036, 0.0, 1.799], [-1.259, 6.541, 1.799], [-1.259, 0.727, 2.313], [-2.518, 2.907, 2.313], [-5.036, -1.454, 2.313], [-1.259, 5.088, 2.313], [-2.518, -1.454, 2.313], [-3.777, 0.727, 2.313], [-5.036, 2.907, 2.313], [-1.263, 0.727, 3.854], [-2.521, 2.906, 3.853], [-5.039, -1.454, 3.853], [-1.261, 5.087, 3.854], [-2.52, -1.452, 3.853], [-3.779, 0.726, 3.852], [-5.038, 2.906, 3.852], [-5.037, -2.908, 4.362], [-2.522, 1.452, 4.366], [-1.261, -0.726, 4.364], [-5.037, 1.453, 4.364], [-1.261, 3.632, 4.366], [-3.78, 3.634, 4.364], [-3.779, -0.728, 4.364], [-2.519, 1.453, 5.906], [-5.039, 1.455, 5.905], [-3.778, 3.634, 5.905], [-3.779, -0.727, 5.906], [-5.039, -2.908, 5.903], [-1.264, 3.635, 5.906], [-1.262, -0.726, 5.904], [-3.778, -2.181, 6.418], [-3.778, 2.179, 6.417], [-1.261, 2.18, 6.416], [-2.521, 4.363, 6.418], [-5.038, 0.001, 6.413], [-5.04, -4.359, 6.418], [-2.52, -0.0, 6.42], [-1.259, 2.181, 7.963], [-5.036, -4.359, 7.966], [-3.775, -2.179, 7.968], [-5.037, 0.004, 7.961], [-3.779, 2.18, 7.963], [-2.522, 4.361, 7.964], [-2.52, 0.002, 7.976], [-1.262, 5.089, 8.449], [-5.036, -1.45, 8.446], [-2.521, 2.906, 8.448], [-5.036, 2.908, 8.461], [-3.781, 0.728, 8.461], [-1.261, 0.729, 8.461], [-2.517, -1.453, 8.464], [-5.025, -1.453, 9.824], [-1.266, 5.097, 9.83], [-2.531, 2.902, 9.829], [-5.035, 2.914, 9.842], [-1.262, 0.732, 9.861], [-2.503, -1.451, 9.862], [-3.784, 0.721, 9.857], [-1.301, 3.587, 12.202], [-4.066, 0.633, 12.659], [-1.216, 0.91, 12.656], [-2.395, -1.695, 12.662], [-5.077, 2.859, 13.468], [-4.714, -1.25, 14.095], [-2.518, 2.416, 14.096], [-1.701, 5.223, 14.097], [-2.558, -0.049, 14.831], [-4.769, 1.214, 15.56], [-3.809, 3.946, 15.562], [-0.357, 1.232, 15.564], [-1.299, 3.586, 16.274], [-2.88, 1.589, 17.0], [-0.977, -0.593, 17.0], [-3.82, -1.146, 17.0], [-5.076, 2.859, 17.737], [-0.982, 1.943, 18.474], [-5.077, 0.321, 18.476], [-2.88, 4.128, 18.476], [-2.558, -0.048, 19.198], [-4.127, -2.044, 19.911], [-3.501, 2.304, 19.914], [-1.308, 6.132, 19.914]]}, "structure_relaxed_in_r2scan": {"lattice_angstrom": [[-1.259, 6.541, 0.0], [-5.035, -4.361, 0.0], [1.266, 2.189, 37.313]], "species": ["Si", "Mo", "Mo", "Mo", "Si", "Mo", "Mo", "Mo", "Si", "F", "F", "F", "F", "F", "F", "F", "C", "C", "C", "C", "C", "C", "C", "C", "C", "C", "C", "C", "C", "C", "C", "C", "C", "C", "C", "C", "C", "C", "C", "C", "C", "C", "C", "C", "C", "C", "C", "C", "C", "C", "C", "C", "C", "C", "C", "C", "C", "C", "C", "C", "C", "C", "C", "C", "C", "C", "C", "C", "C", "C", "C", "C", "C", "C", "C", "C", "C", "C", "C", "C", "C", "C", "C", "C", "C", "C", "C", "C", "C", "C", "C", "C", "C", "C", "C", "C", "C", "C", "C", "C", "C", "C", "C", "C", "C", "C", "C", "C", "C", "C", "C", "C", "C", "C", "C", "C", "C", "C", "C", "C", "C", "C", "C", "C", "C", "C", "C", "C", "C", "C", "C", "C", "C", "C", "C", "C", "C", "C", "C", "C", "C", "C", "F", "F", "F", "F", "F", "F", "F", "Si", "Mo", "Mo", "Mo", "Si", "Mo", "Mo", "Mo", "Si", "Mo", "Mo", "Mo", "Si", "Mo", "Mo", "Mo", "Si", "Mo", "Mo", "Mo", "Si", "Mo", "Mo", "Mo"], "cartesian_positions_angstrom": [[-2.542, 1.367, -15.798], [-4.64, 2.669, -15.026], [-0.377, 2.564, -15.057], [-2.622, -1.081, -15.027], [-1.3, 5.033, -14.436], [-2.669, 3.0, -13.653], [-1.026, 0.73, -13.623], [-3.926, 0.389, -13.647], [-3.817, -2.279, -13.053], [-1.259, 0.732, -9.83], [-3.781, 0.722, -9.832], [-2.524, 2.9, -9.832], [-2.528, -1.456, -9.832], [-1.272, 5.084, -9.838], [-5.042, 2.907, -9.83], [-5.036, -1.452, -9.828], [-3.781, 0.725, -8.471], [-1.263, 5.087, -8.476], [-1.264, 0.726, -8.47], [-2.523, -1.454, -8.472], [-2.523, 2.908, -8.471], [-5.041, 2.907, -8.47], [-5.04, -1.454, -8.469], [-2.522, 1.453, -7.969], [-3.78, -0.728, -7.968], [-3.781, 3.634, -7.968], [-5.04, 1.452, -7.971], [-1.262, -0.73, -7.97], [-5.04, -2.908, -7.968], [-1.264, 3.634, -7.97], [-2.519, 1.452, -6.422], [-3.778, -0.727, -6.421], [-3.777, 3.633, -6.422], [-1.26, 3.633, -6.422], [-5.037, -2.906, -6.422], [-1.26, -0.728, -6.423], [-5.038, 1.452, -6.424], [-3.776, -2.181, -5.91], [-6.295, 2.18, -5.911], [-2.518, -0.001, -5.909], [-2.518, 4.36, -5.908], [-5.036, -0.001, -5.908], [-3.778, 2.178, -5.912], [-1.26, 2.179, -5.909], [-2.517, -0.001, -4.368], [-1.26, 2.181, -4.369], [-2.518, 4.362, -4.367], [-3.778, -2.181, -4.369], [-5.038, 0.0, -4.367], [-6.294, 2.18, -4.37], [-3.778, 2.18, -4.372], [-5.036, -1.454, -3.855], [-1.26, 5.089, -3.853], [-3.777, 0.726, -3.856], [-5.035, 2.907, -3.855], [-1.258, 0.727, -3.855], [-2.52, 2.907, -3.855], [-2.519, -1.454, -3.854], [-5.036, -1.454, -2.313], [-1.259, 5.088, -2.313], [-3.777, 0.727, -2.313], [-5.036, 2.907, -2.313], [-1.259, 0.727, -2.313], [-2.518, 2.907, -2.313], [-2.518, -1.454, -2.313], [-3.777, -0.727, -1.799], [-5.036, 1.454, -1.799], [-2.518, 1.454, -1.799], [-3.777, 3.634, -1.799], [-5.036, -2.907, -1.799], [-1.259, 3.634, -1.799], [-1.259, -0.727, -1.799], [-3.777, -0.727, -0.257], [-5.036, 1.454, -0.257], [-2.518, 1.454, -0.257], [-3.777, 3.634, -0.257], [-5.036, -2.907, -0.257], [-1.259, 3.634, -0.257], [-1.259, -0.727, -0.257], [-2.518, 0.0, 0.257], [-3.777, 2.18, 0.257], [-1.259, 2.18, 0.257], [-2.518, 4.361, 0.257], [-3.777, -2.18, 0.257], [-5.036, 0.0, 0.257], [-1.259, 6.541, 0.257], [-2.518, 0.0, 1.799], [-3.777, 2.18, 1.799], [-1.259, 2.18, 1.799], [-2.518, 4.361, 1.799], [-3.777, -2.18, 1.799], [-5.036, 0.0, 1.799], [-1.259, 6.541, 1.799], [-1.259, 0.727, 2.313], [-2.518, 2.907, 2.313], [-5.036, -1.454, 2.313], [-1.259, 5.088, 2.313], [-2.518, -1.454, 2.313], [-3.777, 0.727, 2.313], [-5.036, 2.907, 2.313], [-1.259, 0.727, 3.853], [-2.519, 2.908, 3.855], [-5.036, -1.454, 3.854], [-1.26, 5.088, 3.855], [-2.517, -1.454, 3.853], [-3.778, 0.727, 3.854], [-5.036, 2.907, 3.853], [-5.036, -2.908, 4.37], [-2.518, 1.452, 4.368], [-1.259, -0.726, 4.37], [-5.035, 1.454, 4.37], [-1.259, 3.634, 4.37], [-3.778, 3.634, 4.369], [-3.776, -0.728, 4.368], [-2.519, 1.453, 5.91], [-5.035, 1.454, 5.91], [-3.777, 3.634, 5.91], [-3.776, -0.727, 5.909], [-5.036, -2.906, 5.91], [-1.259, 3.635, 5.912], [-1.258, -0.728, 5.912], [-3.776, -2.181, 6.423], [-3.777, 2.181, 6.423], [-1.259, 2.18, 6.423], [-2.519, 4.36, 6.424], [-5.034, 0.0, 6.423], [-5.034, -4.36, 6.422], [-2.517, -0.001, 6.424], [-1.259, 2.18, 7.97], [-5.036, -4.36, 7.969], [-3.776, -2.18, 7.97], [-5.035, 0.001, 7.969], [-3.778, 2.179, 7.97], [-2.519, 4.359, 7.97], [-2.516, -0.0, 7.972], [-1.259, 5.088, 8.472], [-5.035, -1.453, 8.473], [-2.519, 2.905, 8.475], [-5.035, 2.908, 8.474], [-3.775, 0.726, 8.475], [-1.258, 0.727, 8.475], [-2.517, -1.454, 8.474], [-5.034, -1.454, 9.834], [-1.262, 5.091, 9.833], [-2.522, 2.901, 9.836], [-5.035, 2.914, 9.836], [-1.257, 0.726, 9.836], [-2.517, -1.455, 9.836], [-3.773, 0.721, 9.836], [-1.271, 3.627, 12.951], [-4.063, 0.62, 13.522], [-1.166, 0.962, 13.548], [-2.413, -1.658, 13.552], [-5.048, 2.857, 14.328], [-4.71, -1.216, 14.951], [-2.467, 2.431, 14.924], [-1.705, 5.221, 14.922], [-2.546, -0.02, 15.693], [-4.776, 1.225, 16.437], [-3.797, 3.943, 16.43], [-0.336, 1.246, 16.428], [-1.294, 3.589, 17.127], [-2.869, 1.6, 17.866], [-0.96, -0.588, 17.857], [-3.804, -1.142, 17.858], [-5.058, 2.859, 18.603], [-0.952, 1.937, 19.34], [-5.053, 0.319, 19.348], [-2.861, 4.125, 19.349], [-2.527, -0.052, 20.078], [-4.08, -2.047, 20.769], [-3.486, 2.291, 20.778], [-1.284, 6.136, 20.776]]}}], "notes_on_the_results": {"notes": ["the search could add or remove atoms at the chemical potentials given, as if from a reservoir, and the interface energy includes what that gained; had the two crystals been their only source, with pure elements left over, the same cells would give −2.93 J/m², or less if those elements reacted in turn"]}, "run_times": ["structure search with the learned potential PET-MAD, 2 runs (173 to 187 atoms): 1,076 to 1,106 s each on 16 vCPUs (Intel Xeon).", "r²SCAN relaxation in our DFT code, 2 runs (173 to 187 atoms): 667 to 758 s each on 16 vCPUs (Intel Xeon).", "r²SCAN single point in our DFT code, 2 runs (173 to 187 atoms): 699 to 1,064 s each on 16 vCPUs (AMD EPYC, Intel Xeon)."]}